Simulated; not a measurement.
{"formula": "Cd2SnSiP4", "space_group": "I-4", "property": "point defect", "of": {"defect": "O on P's site"}, "method": {"name": "r²SCAN supercell at one k-point, searched from several starting structures in PBEsol, corrected for its size, and set against HSE06's band edges", "program": "VASP 6.6.1, with our DFT code for the band edges and the permittivity, and pydefect 0.10.1 for the correction", "known_error": "Twenty donors' levels were 0.15 eV from measured ones on average, but the seven deeper than 0.1 eV were 0.4 off and the worst 1.4; formation energies were 0.5 eV off for Schottky and Frenkel pairs, nearly all in halides, and a like calculation of neutral oxygen vacancies was 0.8 eV off."}, "notes": ["Charges from +1 to −1 were calculated, in a supercell of 48 atoms whose images lie 10.7 Å apart. There, at one mean-value k-point, away from Γ, VASP relaxed twelve defect structures with PBEsol, and then, with r²SCAN, the best at each charge that the defect held. A relaxation stops, often at its first step in the second functional, once it is predicted to gain under 4 meV more in the first or 8 meV in the second, and that gain is counted. One that runs out of steps may have up to 50 meV left. The size correction (after Kumagai and Oba) uses a static permittivity of 12.7 to 13.0 by axis.", "O₂ is taken as no richer than at 1000 K and 1 bar, and all else is at 0 K.", "Only the nearest neighbours are listed, so longer bonds may be left out.", "The remaining notes are on the crystal's structure and ground state.", "The gap in r²SCAN is typically 20 to 30% too narrow, by our tests."], "values": {"host_band_gap_eV": 1.95, "stable_charges": [1, -1], "further_charges_may_be_stable": true, "transition_levels": [{"charges": "+1/-1", "above_valence_band_eV": 0.96, "below_conduction_band_eV": 0.99}], "formation_energy_with_fermi_level_at_valence_band_top_eV": {"+1": 1.31, "0": 2.34, "-1": 3.23}, "formation_energy_with_fermi_level_in_mid_gap_eV": 2.25, "growth_for_these_energies": {"favours_the_defect": "most", "chemical_potentials_from_elements_at_0_K_eV": {"O": -4.31, "P": -0.35}, "in_equilibrium_with": ["elemental Sn", "solid CdSiP₂ from the Materials Project", "solid CdSnP₂ from the Materials Project", "solid Cd₃P₂ from the Materials Project", "solid SiO₂ from the Materials Project"]}, "capture_of_a_carrier": {"charge_before": 0, "captures": "hole", "zero_phonon_line_eV": 1.04, "relaxation_energy_eV": 0.49, "mean_phonon_energy_meV": 23, "huang_rhys_factor": null, "classical_barrier_to_nonradiative_capture_eV": 0.15, "emission_peak_if_radiative_eV": 0.54, "emission_width_at_300_K_eV": 0.39}}, "structure": {"cell": {"a": 5.81, "c": 11.054}, "sites": [["Cd", "2a", 0, 0, 0], ["Cd", "2c", 0, 0.5, 0.25], ["Sn", "2b", 0, 0, 0.5], ["Si", "2d", 0, 0.5, 0.75], ["P", "8g", 0.2231, 0.2709, 0.6338]], "relaxed_in": "r²SCAN", "starting_structure": "a calculated one, made by putting other elements into a structure from the Materials Project or the Crystallography Open Database and relaxing it with the learned potential PET-OMat"}, "ground_state": {"method": "r²SCAN", "program": "our DFT code", "energy_above_hull_meV_per_atom": 4, "magnetic_order": "none"}, "notes_on_the_results": {"notes": ["Aligned by the mean electrostatic potential, HSE06's valence-band top lies 0.27 eV below r²SCAN's, and its conduction-band bottom 0.11 eV above r²SCAN's, whose gap is 1.58 eV with the supercell's settings. These values leave out spin–orbit coupling, which hardly changes the ground state's gap. Unless it is said below, a deep level stays put while those edges move, so its depth changes by that edge's shift.", "The level (+1/−1) takes more than one electron at once, but there the charge 0 lies 0.07 eV higher, so near that a negative U isn't shown.", "At a charge of +1, it has 1 Si at 1.66 Å and 1 Sn at 2.12 Å, where P had 1 Si at 2.26 Å, 1 Sn at 2.52 Å and 2 Cd at 2.56 to 2.59 Å (of which 2 Cd are now 3.40 to 3.50 Å away), and lies 0.7 Å off the site. At a charge of −1, it has 1 Si at 1.63 Å and 2 Cd at 2.35 to 2.40 Å, where P had 1 Si at 2.26 Å, 1 Sn at 2.52 Å and 2 Cd at 2.56 to 2.59 Å (of which 1 Sn is now 2.99 Å away), and lies 0.8 Å off the site.", "These energies put the crystal 4 meV per atom above its competing phases of other formulas, which is within the functional's error, so it is taken as level with them, which narrows the chemical potentials' range or fixes them.", "At a charge of 0 the defect can capture a hole from the valence-band top, which frees 1.04 eV. The atoms then move, by 9.2 amu^½ Å in mass-weighted distance, and give 0.49 eV to phonons, so the emission peaks at 0.54 eV. Of that relaxation, 0.04 eV is the correction for the cell's size, mostly for the ions' polarisation beyond it. The motion and its forces are only those within the cell. By the forces that set off that motion, the phonons' mean energy is 23 meV, and so the Huang–Rhys factor is 21. That makes the band 0.25 eV wide at half its height in the cold, and 0.39 eV at 300 K. The two states' parabolas cross 0.15 eV up, which is the classical barrier to capture without light. Any error in HSE06's gap passes into these energies. This capture is at the level (+1/0), 1.04 eV above the valence-band top and 0.92 eV below the conduction-band bottom. That isn't among the levels above, since the state at a charge of 0 misses being stable by 0.07 eV where it comes nearest. In that state, with one unpaired electron and 65% of the atoms' spin on one Sn, one P and one O, it has 1 Si at 1.66 Å, 1 Cd at 2.36 Å and 1 Sn at 2.50 Å, where P had 1 Si at 2.26 Å, 1 Sn at 2.52 Å and 2 Cd at 2.56 to 2.59 Å (of which 1 Cd is now 3.21 Å away), and lies 0.5 Å off the site. Stiff modes rule the phonons' mean energy, and far softer ones the atoms' motion, so that Huang–Rhys factor can't be trusted. In our tests in GaN, this method's emission peaks were 0.15 to 0.9 eV too low."]}, "run_times": {"this_property": ["Our DFT code, r²SCAN single point (8 atoms, 4×4×4 k-mesh): 9 s on 4 vCPUs (AMD EPYC).", "Our DFT code, HSE06 single point with band energies (8 atoms, 4×4×4 k-mesh, bands at 2 k-points): 47 s on 16 vCPUs (AMD EPYC).", "Our DFT code, r²SCAN single point with band energies (8 atoms, 5×5×5 k-mesh, bands at 4 k-points): 9 s on 4 vCPUs (AMD EPYC).", "Our DFT code, r²SCAN DFPT Γ-point phonons, permittivity and Born charges with their ground state (8 atoms, 75 k-points, 7×7×7 k-mesh for the density and further k-points of its own for the field's response): 45 s on 16 vCPUs (AMD EPYC).", "pydefect, finite-size charge corrections, 19 runs: 2 to 3 s each on 4 vCPUs (AMD EPYC), summing to 51 s.", "Its runs, timed or not, include those on the perfect crystal, and any on an element, but not those behind its hull of competing phases."]}}